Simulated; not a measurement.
{"series": "Ni on Ga's site in β-Ga2O3, at each charge, as a scatterer of heat", "what_changes": "the charge", "about": "These values are gathered from the members' own records, and the series may have further members that aren't given here. A pair of members is compared in the methods that have both. The methods disagree on it if two put it in opposite orders, each by more than any stated margin, and it's otherwise too close to tell if one is within that margin. Signs are counted likewise. A percentage is null where the mean size is within the margin. Agreement between methods doesn't show that they're right.", "quantities": [{"quantity": "the thermal resistivity that 1e20 defects per cm³ add at 300 K, in m K/kW", "methods_and_checks": ["Each value is from VASP's force constants in that method, our T-matrix for one defect, and phono3py's Boltzmann equation, with our own sum over the three lowest branches. HSE06 and PBEsol take part of their force constants from r²SCAN, so the three aren't independent. Scattering by free carriers is left out, and for dopants that give them the measured added resistivity is typically four times r²SCAN's. For other impurities r²SCAN's is typically off by a factor of 1.6, either way. Both missed our pass mark of 1.5. Defects nearly always lower the conductivity, so the tally of signs says little here."], "members": [{"member": "a charge of +1", "note": "It's at 4i (0.3412, 0, 0.1853).", "r²SCAN": 3.45, "HSE06": 3.53, "PBEsol": 3.99}, {"member": "a charge of −1", "note": "It's at 4i (0.3412, 0, 0.1853).", "r²SCAN": 1.54, "HSE06": 1.46, "PBEsol": 1.82}], "agreement": {"all methods": {"on_each_member's_sign": {"agree": 2, "disagree": 0}, "on_each_pair's_order": {"agree": 1, "disagree": 0}}, "HSE06 against r²SCAN": {"on_each_member's_sign": {"agree": 2, "disagree": 0}, "on_each_pair's_order": {"agree": 1, "disagree": 0}, "mean_difference": 0.0, "mean_absolute_difference_as_percent_of_the_mean_size": 3.2, "mean_absolute_difference_in_changes_between_members_as_percent_of_their_mean_size": 8.4}, "PBEsol against r²SCAN": {"on_each_member's_sign": {"agree": 2, "disagree": 0}, "on_each_pair's_order": {"agree": 1, "disagree": 0}, "mean_difference": 0.41, "mean_absolute_difference_as_percent_of_the_mean_size": 16.4, "mean_absolute_difference_in_changes_between_members_as_percent_of_their_mean_size": 13.6}}}, {"quantity": "the fall in the conductivity, as a mean over directions, at 300 K with 1e20 defects per cm³, in per cent", "methods_and_checks": ["Each value is from VASP's force constants in that method, our T-matrix for one defect, and phono3py's Boltzmann equation, with our own sum over the three lowest branches. HSE06 and PBEsol take part of their force constants from r²SCAN, so the three aren't independent. Scattering by free carriers is left out, and for dopants that give them the measured added resistivity is typically four times r²SCAN's. For other impurities r²SCAN's is typically off by a factor of 1.6, either way. Both missed our pass mark of 1.5. Defects nearly always lower the conductivity, so the tally of signs says little here."], "members": [{"member": "a charge of +1", "note": "It's at 4i (0.3412, 0, 0.1853).", "r²SCAN": 6.2, "HSE06": 5.5, "PBEsol": 6.4}, {"member": "a charge of −1", "note": "It's at 4i (0.3412, 0, 0.1853).", "r²SCAN": 2.9, "HSE06": 2.3, "PBEsol": 3.0}], "agreement": {"margin": 1.0, "all methods": {"on_each_member's_sign": {"agree": 2, "disagree": 0}, "on_each_pair's_order": {"agree": 1, "disagree": 0}}, "HSE06 against r²SCAN": {"on_each_member's_sign": {"agree": 2, "disagree": 0}, "on_each_pair's_order": {"agree": 1, "disagree": 0}, "mean_difference": -0.65, "mean_absolute_difference_as_percent_of_the_mean_size": 14.3, "mean_absolute_difference_in_changes_between_members_as_percent_of_their_mean_size": 3.0}, "PBEsol against r²SCAN": {"on_each_member's_sign": {"agree": 2, "disagree": 0}, "on_each_pair's_order": {"agree": 1, "disagree": 0}, "mean_difference": 0.15, "mean_absolute_difference_as_percent_of_the_mean_size": 3.3, "mean_absolute_difference_in_changes_between_members_as_percent_of_their_mean_size": 3.0}}}, {"quantity": "the guest's mean stiffness against being moved alone, as a change in per cent from that of the atom that it replaces", "methods_and_checks": ["Each value is from VASP's force constants in that method, our T-matrix for one defect, and phono3py's Boltzmann equation, with our own sum over the three lowest branches. HSE06 and PBEsol take part of their force constants from r²SCAN, so the three aren't independent. Scattering by free carriers is left out, and for dopants that give them the measured added resistivity is typically four times r²SCAN's. For other impurities r²SCAN's is typically off by a factor of 1.6, either way. Both missed our pass mark of 1.5."], "members": [{"member": "a charge of +1", "note": "It's at 4i (0.3412, 0, 0.1853).", "r²SCAN": 78.0, "HSE06": 98.0, "PBEsol": 87.0}, {"member": "a charge of −1", "note": "It's at 4i (0.3412, 0, 0.1853).", "r²SCAN": -19.0, "HSE06": -17.0, "PBEsol": -14.0}], "agreement": {"margin": 2.0, "all methods": {"on_each_member's_sign": {"agree": 2, "disagree": 0}, "on_each_pair's_order": {"agree": 1, "disagree": 0}}, "HSE06 against r²SCAN": {"on_each_member's_sign": {"agree": 2, "disagree": 0}, "on_each_pair's_order": {"agree": 1, "disagree": 0}, "mean_difference": 11.0, "mean_absolute_difference_as_percent_of_the_mean_size": 22.7, "mean_absolute_difference_in_changes_between_members_as_percent_of_their_mean_size": 18.6}, "PBEsol against r²SCAN": {"on_each_member's_sign": {"agree": 2, "disagree": 0}, "on_each_pair's_order": {"agree": 1, "disagree": 0}, "mean_difference": 7.0, "mean_absolute_difference_as_percent_of_the_mean_size": 14.4, "mean_absolute_difference_in_changes_between_members_as_percent_of_their_mean_size": 4.1}}}]}